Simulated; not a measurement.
{"formula": "Fe2NiCu", "space_group": "Pmmm", "property": "electric field gradients and quadrupole couplings", "method": {"name": "r²SCAN", "program": "our DFT code", "known_error": "In our tests on 74 crystals, none a known magnet or with a U, 83 quadrupole couplings lay typically 10% from the measured ones, but small ones can be far off, and in four salts with nearly degenerate d orbitals Fe's Mössbauer splittings were mostly 1.6 to 3 times too large."}, "notes": ["The gradients are for atoms at rest. Vzz is the tensor's principal value of largest size. A coupling is the size of eQVzz/h, for the isotope's tabulated quadrupole moment Q (Stone, IAEA, INDC(NDS)-0833, 2021).", "The gradient at Ni is less sure than the known error says. In our repeats of gradients over 0.3 × 10²¹ V/m² that passed our other checks, our DFT code's and VASP's sizes differed by over a quarter at 17 of 48 sites of Ni and 12 of 44 of Ir, against 4% of all others.", "The gradients are those of the magnetic state, whose order, uneven filling of the orbitals or slight distortion can give a site a gradient or an asymmetry that the structure's symmetry forbids. Where it makes a site's atoms differ, the largest is given. An NQR line leaves out the hyperfine field of that order, which would split it.", "The remaining notes are on the crystal's structure and ground state.", "r²SCAN puts the magnetic metals Cr, Fe and Co too low in energy beside many of their compounds, so one that has been made can seem unstable, most of all where that element is among its competing phases.", "r²SCAN can give a metal moments that are too large, or that the real one lacks, and can choose the wrong order."], "caution": "Some of these results are doubtful; see the notes after them.", "values": {"sites": {"Fe": {"Vzz_1e21_V_per_m2": 4.7, "asymmetry": 0.08}, "Ni": {"Vzz_1e21_V_per_m2": 2.17, "asymmetry": 0.73, "isotope": "61Ni", "quadrupole_coupling_size_MHz": 8.5, "highest_NQR_line_MHz": 4.61}, "Cu": {"Vzz_1e21_V_per_m2": -0.91, "asymmetry": 0.34, "Vzz_axis": "along b", "isotope": "63Cu", "quadrupole_coupling_size_MHz": 4.83, "highest_NQR_line_MHz": 2.46}}}, "structure": {"cell": {"a": 2.512, "b": 3.655, "c": 4.985}, "sites": [["Fe", "2q", 0, 0, 0.2445], ["Ni", "1f", 0.5, 0.5, 0], ["Cu", "1h", 0.5, 0.5, 0.5]], "relaxed_in": "r²SCAN", "starting_structure": "a calculated one from the Alexandria database"}, "ground_state": {"method": "r²SCAN", "program": "our DFT code", "energy_above_hull_meV_per_atom": 70, "magnetic_order": "ferromagnetic"}, "notes_on_the_results": {"notes": ["By Löwdin's projections, Cu's d orbitals hold 9.71 electrons, and dxy + dx²−y² − (dxz + dyz)/2 − dz² is +0.02, with z along the axis of Vzz. These counts move charge from anions to cations, so they compare only between sites with like neighbours, and to about 0.03 electron. A positive imbalance makes Vzz more positive, but uneven p orbitals, which aren't counted, often outweigh it.", "At Fe and Ni, a coarser mesh of k-points may change the gradient by up to a quarter, or by 0.04 × 10²¹ V/m² where it is small."]}, "run_times": {"this_property": ["Our DFT code, r²SCAN single point with electric field gradients, 2 runs (4 atoms, spin-polarised): 81 s (8,448 k-points) and 2.9 min (21,504 k-points) on 16 vCPUs (AMD EPYC).", "Our DFT code, r²SCAN single point (4 atoms, 4,446 k-points, spin-polarised): 53 s on 16 vCPUs (AMD EPYC).", "Together these used 82 vCPU-minutes."]}}